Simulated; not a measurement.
{"formula": "Pd5SbTe", "space_group": "P4/mmm", "property": "Bader charges", "method": {"name": "r²SCAN, with Bader's analysis of the density", "program": "our DFT code", "known_error": "In our tests on over 100 crystals, our DFT code's and VASP's mean charges of an element differed by 0.01 e in the median, and by about 0.3 e at most, in perchlorates, where our DFT code's match a calculation with all the electrons."}, "notes": ["A Bader charge is not an oxidation state: in a salt it's usually smaller, and in an alloy it also counts how the atoms share the space.", "Our own script averages the atoms' charges, and gives any maximum of the density on a bond between two like atoms of a non-metal or metalloid to those atoms.", "Electrons between the atoms, as in an electride, count as an atom's unless the density has a maximum there.", "The values leave out spin–orbit coupling."], "values": {"mean_charges_e": {"Pd": -0.16, "Sb": 0.56, "Te": 0.24}, "mean_basin_volumes_Å3": {"Pd": 17.3, "Sb": 18.0, "Te": 20.7}}, "structure": {"cell": {"a": 4.246, "c": 6.937}, "sites": [["Pd", "1a", 0, 0, 0], ["Pd", "4i", 0, 0.5, 0.2623], ["Sb", "1c", 0.5, 0.5, 0], ["Te", "1b", 0, 0, 0.5]], "relaxed_in": "r²SCAN", "starting_structure": "a calculated one from the Alexandria database"}, "ground_state": {"method": "r²SCAN", "program": "our DFT code", "energy_above_hull_meV_per_atom": 66, "magnetic_order": "none"}, "run_times": {"this_property": ["Our DFT code, r²SCAN single point with Bader charges (7 atoms, 640 k-points): 16 s on 4 vCPUs (AMD EPYC)."]}}